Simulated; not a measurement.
{"formula": "Pt5PbSi", "space_group": "P4/mmm", "property": "band gap", "method": {"name": "HSE06, without phonons or spin–orbit coupling, but for the values that name the coupling", "program": "dft", "known_error": "In our tests HSE06 closed several narrow gaps, of up to 0.3 eV, and an optical one of 0.75 eV. A zero can also be false where the real crystal has a lower symmetry."}, "structure": {"cell": {"a": 3.994, "c": 7.219}, "sites": [["Pt", "1a", 0, 0, 0], ["Pt", "4i", 0, 0.5, 0.3033], ["Pb", "1c", 0.5, 0.5, 0], ["Si", "1b", 0, 0, 0.5]], "relaxed_in": "r²SCAN", "starting_structure": "a calculated one from the Materials Project"}, "values": {"band_gap_eV": 0.0, "band_gap_with_spin_orbit_eV": 0.0}, "ground_state": {"method": "r²SCAN", "program": "dft", "energy_above_hull_meV_per_atom": 16, "band_gap_eV": 0.0, "band_gap_with_spin_orbit_eV": 0.0, "magnetic_order": "none"}, "notes_on_the_results": {"notes": ["When HSE06 is made self-consistent with spin–orbit coupling, there is still no gap."]}, "run_times": {"this_property": ["HSE06 single point with band energies (7 atoms, 128 k-points, bands at 4 k-points): 33 s on 16 vCPUs (AMD EPYC).", "r²SCAN+SOC single point with band energies (7 atoms, 216 k-points, with a search for the band edges over many further k-points): 15 s on 16 vCPUs (AMD EPYC).", "HSE06+SOC single point with band energies (7 atoms, 128 k-points, bands at 3 k-points): 3.7 min on 16 vCPUs (AMD EPYC).", "Together these used 72 vCPU-minutes."]}}